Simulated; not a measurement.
{"material": "A free film of polar orthorhombic (Pca2₁) Hf0.5Zr0.5O2 with (100) faces, 6 layers of cations thick, at +1.5% biaxial strain, bare", "series": ["A free film of polar orthorhombic (Pca2₁) Hf0.5Zr0.5O2 with (100) faces, 6 layers of cations thick, bare. What changes is the strain.", "A free film of a compound in the phase polar orthorhombic (Pca2₁) with (100) faces, 6 layers of cations thick, at +1.5% biaxial strain, bare. What changes is the compound.", "A free film of Hf0.5Zr0.5O2 with faces that come from the fluorite cube's {100}, 6 layers of cations thick, at +1.5% biaxial strain, bare. What changes is the phase and its face."], "method": "Plane-wave PAW DFT in VASP 6.6.1, with static nuclei and a 600 eV cutoff, on a neutral periodic film of Zr6Hf6O24 with 14 Å of vacuum and a dipole correction. It was cut from the crystal's r²SCAN+rVV10 structure (indexed on a cell of 5.248, 5.039 and 5.061 Å at 90.0°, 90.2° and 90.0°), with a face of 5.114 × 5.137 Å at 90.0°. Hf and Zr fill alternate planes, which cross the film. Energies are on a 2×2 k-mesh that is shifted off Γ. Levels are on a 2×2 one with Γ, which can miss a band's edge, and so are HSE06's energies, as differences from r²SCAN+rVV10's. One-shot HSE06 is HSE06's energy and levels on r²SCAN+rVV10's orbitals, without self-consistency. There is no vibrational energy, substrate or electrode. The learned potential PET-MAD, with an electrostatic term of ours, relaxed 364 arrangements of a face on 1 cut between the layers of cations, with the inside held, and then 30 whole films. It also relaxed 18 starts made from the forms that like films take at another thickness or strain, in a smaller cell or in a like compound, or from its own with Hf and Zr exchanged. With steps from PET-MAD, r²SCAN+rVV10 relaxed 6 structures, and this is the lowest that keeps the phase. The others ended -0.26, -0.51, +0.86, +0.95 and +0.99 eV from it. One that only DFT keeps may have little or no barrier against leaving its phase. No larger cell was searched, and no other phase unless this film or a like one fell into it. Every atom was free, with no symmetry. The other functionals' values are single points on that structure and on its crystal's. By our own marks, a film keeps its phase if at most a twentieth of its middle layers' bonds break, as few are new, and as vectors they lie within 0.35 Å of the crystal's on average. A bond that moves by over 1.2 Å counts as broken.", "known_errors": ["r²SCAN+rVV10's bare surface energies, as means over Wulff shapes, against 17 measured on oxides, nearly all by calorimetry on powders: 28% off on average (our mark is 25%), and 7 are too large in size; the changes between them are 79% off (mark 50%), and 37 of 49 go the right way. This missed our marks. The measurements disagree too: monoclinic ZrO2 has 3.45 J/m² by its heat of solution (Radha et al., 2009), and 1.93 by that of adsorbing water (Drazin and Castro, 2015).", "r²SCAN+rVV10's shifts of the outer atoms, against 18 from diffraction on TiO2, Al2O3, MgO and ZnO: 64% off on average (our mark is 40%), and 12 are too large in size; 16 of 18 have the right sign. This missed our marks.", "The crystals' ionisation energies in HSE06, one-shot or self-consistent, against 9 from photoemission on oxides and GaN: 7% off on average (our mark is 10%), and 3 are too large in size; the changes between them are 71% off (mark 50%), and 24 of 27 go the right way. This missed our marks.", "A search with twice the effort, from another seed, found a lower form, by over 0.02 J/m², in 0 of 40 bare films that keep their phase. The largest gain was 0.00 J/m², or 0% of their mean surface energy.", "The records give the forms so found, but a film with no such start may have missed as much.", "In PBEsol, Quantum ESPRESSO's energies for each area differ from VASP's by 1.1% on average, in 82 of our bare films.", "On average over the 306 of our bare Hf0.5Zr0.5O2 films that had both, one-shot HSE06 differs from self-consistent HSE06 by 0.2% in the energy for each area, +0.05 eV (+0.6%) in the ionisation energy and +0.13 eV (+2.4%) in the gap."], "doubts": ["Some of these results are doubtful; see the notes after them."], "thickness_at_the_crystal's_density_nm": 1.56, "r²SCAN+rVV10_phase": "Of the 42 bonds that its middle has as cut, it has broken 0, and it has made 0 new. As vectors they lie 0.12 Å from the crystal's. The coordination there is 6.4. So it keeps its phase. It is only metastable, as another film that was found lies 0.51 eV a cell (42 meV per cation) lower in r²SCAN+rVV10, at the same lattice. Of the 42 bonds that that one's middle has as cut, it has broken 3, and it has made 3 new. As vectors they lie 0.56 Å from the crystal's. The coordination there is 6.5. So it has left its phase, as it was cut. Of the compound's crystals that we calculated, each turned and strained to fit, the nearest to its middle is monoclinic (P2₁/c), with the atoms a root-mean-square 0.18 Å off, and the next is non-polar orthorhombic (Pbcn), at 0.32 Å. That is no close fit.", "energies": {"about": "The film's energy over that of its crystal under the same strain, for the area of its two faces, so it's their mean.", "surface_energy_J_per_m2": {"r²SCAN+rVV10": 1.851, "r²SCAN": 1.587, "PBEsol": 1.531, "LDA": 1.806, "one-shot HSE06": 1.443, "HSE06": 1.441, "spread_as_percent_of_the_main_value": 22}, "the_compound's_usual_phase": "monoclinic (P2₁/c)", "the_film's_energy_over_that_phase's_crystal_meV_per_cation": {"r²SCAN+rVV10": 565.6, "r²SCAN": 502.8, "PBEsol": 496.5, "LDA": 579.6, "one-shot HSE06": 482.3, "HSE06": 481.9}, "its_own_crystal's_part_of_that_meV_per_cation": {"r²SCAN+rVV10": 59.6, "r²SCAN": 69.1, "PBEsol": 78.0, "LDA": 86.0, "one-shot HSE06": 87.9, "HSE06": 88.1}}, "r²SCAN+rVV10_stress": {"about": "The film's stress beyond its crystal's, as the mean of its two faces. It's positive where a face would shrink, and x is along the cell's first axis.", "surface_stress_N_per_m": {"xx": 1.22, "yy": 1.11, "xy": -5.82}, "the_crystal's_own_GPa": {"xx": 6.57, "yy": 6.76, "xy": 0.01}}, "r²SCAN+rVV10_polarisation": {"the_crystal's_bound_charge_by_formal_charges": "0.05 e on each face of the cell (3 μC/cm²), positive on the top", "cations'_mean_shift_against_the_anions_along_x_y_and_the_normal_A": {"in_the_crystal": [0.0, -0.274, 0.016], "in_the_film's_middle": [0.01, -0.225, 0.006]}, "about_that_shift": "The film's is the crystal's, plus the mean change in each middle cation's offset from the centre of the 8 anions that are its nearest in the unstrained crystal.", "that_shift_in_the_middle_along_the_crystal's_as_percent_of_it": 82}, "levels_eV": {"the_top's_vacuum_over_the_bottom's": {"r²SCAN+rVV10": -0.17, "r²SCAN": -0.17, "PBEsol": -0.16, "LDA": -0.16, "HSE06": -0.17}, "about_the_edges": "Against the vacuum beside each face. The film's own edges are its last filled and first empty levels, wherever in the film they lie. The crystal's edges are those of the bulk, placed by the mean potential at the middle layers' cations, so they leave out surface states and confinement.", "the_film's_own_edges": {"r²SCAN+rVV10": {"top": {"ionisation_energy": 7.26, "electron_affinity": 3.42}, "bottom": {"ionisation_energy": 7.43, "electron_affinity": 3.59}, "gap": 3.83}, "one-shot HSE06": {"top": {"ionisation_energy": 8.03, "electron_affinity": 2.95}, "bottom": {"ionisation_energy": 8.2, "electron_affinity": 3.13}, "gap": 5.07}, "HSE06": {"top": {"ionisation_energy": 7.98, "electron_affinity": 3.03}, "bottom": {"ionisation_energy": 8.15, "electron_affinity": 3.2}, "gap": 4.95}}, "the_crystal's_edges": {"r²SCAN+rVV10": {"top": {"ionisation_energy": 7.7, "electron_affinity": 3.36}, "bottom": {"ionisation_energy": 7.87, "electron_affinity": 3.53}, "gap": 4.34}, "one-shot HSE06": {"top": {"ionisation_energy": 8.45, "electron_affinity": 2.89}, "bottom": {"ionisation_energy": 8.62, "electron_affinity": 3.06}, "gap": 5.56}, "HSE06": {"top": {"ionisation_energy": 8.44, "electron_affinity": 2.97}, "bottom": {"ionisation_energy": 8.61, "electron_affinity": 3.14}, "gap": 5.47}}}, "r²SCAN+rVV10_structure": {"about": "Coordinations are Hoppe's effective ones, with their weighted bond lengths. An anion's charge is Bader's, with its hydrogens'. A face's anions are those down to 1.2 Å under its outer layer of cations.", "space_group_within_0.05_A": "P1", "its_cut_leaves_two_like_faces": false, "the_crystal": {"coordination": 6.8, "bond_A": 2.151, "bader_charge_e": 2.68, "anions": ["4 O on 3 cations at 2.12 Å, -1.33 e", "4 O on 4 cations at 2.20 Å, -1.35 e"]}, "layers_of_cations_from_the_top": {"coordination": [4.8, 6.0, 6.4, 6.4, 6.1, 4.8], "bond_A": [2.063, 2.122, 2.138, 2.139, 2.126, 2.061], "bader_charge_e": [2.6, 2.67, 2.67, 2.67, 2.67, 2.6]}, "spacings_between_them_A": [2.628, 2.624, 2.616, 2.624, 2.635], "their_changes_from_the_crystal's_percent": [1.2, 1.0, 0.7, 1.0, 1.4], "each_face's_anions_and_any_foreign_ones_inside": {"top": ["2 O on 2 cations at 2.03 Å, -1.27 e", "1 O on 3 cations at 2.11 Å, -1.32 e", "1 O on 4 cations at 2.25 Å, -1.34 e"], "bottom": ["2 O on 2 cations at 2.03 Å, -1.27 e", "1 O on 3 cations at 2.10 Å, -1.31 e", "1 O on 4 cations at 2.25 Å, -1.35 e"]}, "cell_A": [[5.114, 0.0, 0.0], [0.0, 5.137, 0.0], [0.0, 0.0, 29.1]], "fractional_positions": {"O": "0.4972 0.9552 0.7596; 0.0120 0.4781 0.7531; 0.9651 0.0170 0.6974; 0.4895 0.4568 0.6923; 0.4786 0.9676 0.6712; 0.9569 0.5324 0.6610; 0.0503 0.0558 0.6073; 0.5238 0.4700 0.5981; 0.5291 0.9774 0.5833; 0.0572 0.5605 0.5698; 0.9464 0.0695 0.5179; 0.4724 0.4794 0.5066; 0.4708 0.9843 0.4939; 0.9406 0.5694 0.4798; 0.0538 0.0732 0.4281; 0.5277 0.4836 0.4171; 0.5273 0.9866 0.4027; 0.0581 0.5686 0.3902; 0.9564 0.0618 0.3376; 0.4848 0.4829 0.3290; 0.4813 0.9844 0.3084; 0.9621 0.5449 0.3002; 0.9977 0.0099 0.2455; 0.4935 0.4781 0.2404", "Hf": "0.2637 0.2011 0.7269; 0.7355 0.2162 0.6395; 0.2667 0.2248 0.5497; 0.7355 0.2317 0.4597; 0.2623 0.2373 0.3693; 0.7428 0.2441 0.2775", "Zr": "0.7505 0.7157 0.7235; 0.2534 0.7245 0.6303; 0.7411 0.7300 0.5398; 0.2612 0.7331 0.4499; 0.7422 0.7365 0.3600; 0.2557 0.7337 0.2707"}}, "notes_on_the_results": {"doubts": ["Any faces with which it leaves its phase are passed over, so its faces needn't be those that it has at other thicknesses.", "No barrier towards the lower film was calculated, so this one may only rest on a shoulder on the way there."]}, "run_times": ["a crystal's r²SCAN+rVV10 relaxation in VASP, with steps from PET-MAD, 6 runs (12 to 24 atoms): 246 to 776 s each on 16 vCPUs (AMD EPYC, Intel Xeon).", "a search of the faces with the learned potential PET-MAD, 2 runs (36 atoms): 188 to 266 s each on 16 vCPUs (AMD EPYC).", "a film's r²SCAN+rVV10 relaxation in VASP, with steps from PET-MAD, 7 runs (36 atoms): 605 to 2,217 s each on 16 vCPUs (AMD EPYC, Intel Xeon).", "relaxations with the learned potential PET-MAD, 2 runs (36 atoms): 49 to 64 s each on 8 vCPUs (AMD EPYC, Intel Xeon).", "a film's single points in VASP, in r²SCAN+rVV10, r²SCAN, PBEsol and the LDA, with Bader's charges by critic2 (36 atoms): 440 s on 16 vCPUs (Intel Xeon).", "a film's one-shot HSE06 single point in VASP, after one in r²SCAN+rVV10 (36 atoms): 454 s on 16 vCPUs (AMD EPYC).", "a film's HSE06 single point in VASP, after one in r²SCAN+rVV10 (36 atoms): 2,090 s on 32 vCPUs (Intel Xeon).", "a crystal's single points in VASP, in r²SCAN+rVV10, r²SCAN, PBEsol and the LDA, with Bader's charges by critic2, 2 runs (12 atoms): 170 to 186 s each on 8 vCPUs (AMD EPYC).", "a crystal's one-shot HSE06 single point in VASP, after one in r²SCAN+rVV10, 4 runs (12 atoms): 130 to 210 s each on 8 vCPUs (AMD EPYC).", "a crystal's HSE06 single point in VASP, after one in r²SCAN+rVV10, 2 runs (12 atoms): 702 to 836 s each on 16 vCPUs (AMD EPYC).", "a crystal's single points in VASP, in r²SCAN+rVV10, r²SCAN, PBEsol and the LDA, with Bader's charges by critic2, 2 runs (12 atoms): 169 to 322 s each on 16 vCPUs (AMD EPYC).", "a crystal's HSE06 single point in VASP, after one in r²SCAN+rVV10, 2 runs (12 atoms): 929 to 1,161 s each on 32 vCPUs (AMD EPYC)."]}